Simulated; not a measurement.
{"formula": "Ag2Pb3Se4", "space_group": "C2/m", "property": "orbital make-up of the electronic states", "method": {"name": "r²SCAN+rVV10, with Löwdin's projections of the states", "program": "our DFT code", "known_error": "In our tests on 61 crystals, our DFT code and VASP agreed within 0.05 eV on a centre and 1 point on a share nine times in ten, but another choice of orbitals often changes a share by 10 to 60% of itself, and typically moves a centre by 0.1 eV, or by 0.3 for an early metal's d and 0.7 for a metal's p."}, "notes": ["Our DFT code projects the states on free atoms' orbitals, made orthogonal by Löwdin's method, and our own script averages over energy, so counts and shares are approximate.", "A shell's centre is the mean energy of the middle 80% of its filled states, over all its element's atoms, and its marks are the means around their 10% and 90% points. Its count includes its share of the bonds, so a formally empty shell has one too.", "Energies are from the valence-band top, and states are counted down to −12 eV, or −17 for Pb 6s, Pb 6p and Se 4p. A shell may have gaps between its marks, so its centre is a mean and needn't be a level. Weight in a distant band can pull a mark far out, and the centre too.", "The shares of the highest filled and the lowest empty state are means over any states that are degenerate with them. Those within 0.3 eV can differ, since a flatter band nearby can outweigh that state.", "The rest of the states lies in shells that aren't named, such as most elements' outer s, or in no orbital, as between the atoms. Most metals' empty p shells aren't projected on, so their neighbours' counts and shares take in part of that weight.", "These states are calculated without spin–orbit coupling, which would split Pb 6p and Se 4p.", "The remaining notes are on the crystal's structure and ground state.", "r²SCAN+rVV10 puts Cu's and Ag's filled d levels too high, so such a compound's gap is typically 0.6 to 1.1 eV too narrow, and can close.", "With spin–orbit coupling a gap in r²SCAN+rVV10 is usually too narrow, so it needn't be nearer the real one than the gap without."], "values": {"filled_shells": {"Ag 4d": {"electrons_per_atom": 9.8, "centre_eV": -3.7, "lower_mark_eV": -4.6, "upper_mark_eV": -1.9}, "Pb 6s": {"electrons_per_atom": 1.9, "centre_eV": -7.42, "lower_mark_eV": -9.3, "upper_mark_eV": -1.9}, "Pb 6p": {"electrons_per_atom": 1.6, "centre_eV": null, "lower_mark_eV": null, "upper_mark_eV": -1.1}, "Se 4p": {"electrons_per_atom": 4.7, "centre_eV": -2.34, "lower_mark_eV": -5.4, "upper_mark_eV": -0.5}}, "shares_within_0.3_eV_of_the_valence_band_top_percent": {"Se 4p": 71, "Ag 4d": 14, "Pb 6s": 8, "Pb 6p": 5, "the rest": 3}, "shares_within_0.3_eV_of_the_conduction_band_bottom_percent": {"Pb 6p": 56, "Se 4p": 13, "Pb 6s": 2, "Ag 4d": 1, "the rest": 27}, "shares_of_the_highest_filled_state_percent": {"Se 4p": 73, "Ag 4d": 13, "Pb 6s": 11, "Pb 6p": 1, "the rest": 2}, "shares_of_the_lowest_empty_state_percent": {"Pb 6p": 60, "Se 4p": 8, "Pb 6s": 2, "Ag 4d": 1, "the rest": 29}}, "structure": {"cell": {"a": 14.188, "b": 4.295, "c": 9.437, "beta": 127.1}, "sites": [["Ag", "4i", 0.3159, 0, 0.6201], ["Pb", "2a", 0, 0, 0], ["Pb", "4i", 0.3722, 0, 0.2636], ["Se", "4i", 0.0687, 0, 0.3786], ["Se", "4i", 0.3174, 0, 0.9118]], "relaxed_in": "r²SCAN+rVV10", "starting_structure": "a calculated one from the Alexandria database"}, "ground_state": {"method": "r²SCAN+rVV10", "program": "our DFT code", "energy_above_hull_meV_per_atom": 33, "magnetic_order": "none"}, "notes_on_the_results": {"notes": ["Part of Pb 6p lies far down, among the s bands, which pull its lower mark down to −12.0 eV, and can pull its centre too, which comes out at −3.80 eV, so neither is given as a value."]}, "run_times": {"this_property": ["Our DFT code, r²SCAN+rVV10 single point with density of states (9 atoms, 8×8×8 k-mesh, 14×14×14 k-mesh for the density of states): 48 s on 16 vCPUs (AMD EPYC)."]}}